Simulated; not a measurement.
{"formula": "SrIrSi2", "space_group": "Cmcm", "property": "surface energy and work function", "of": {"face": "(1 1 0)", "termination": "Sr, with Si at 0.62 Å beneath it as cut"}, "method": {"name": "r²SCAN on a slab", "program": "dft", "known_error": "In our r²SCAN tests, work functions were 0.2 eV too low on average and up to 0.7 (37 faces of 16 crystals), and five elements' mean surface energies within 21% of measurement; compounds' are untested."}, "notes": ["The surface stress is rough: in our test on one face of a metal, it went from 0.8 to 1.9 N/m with the mesh and the thickness.", "The cut breaks 22.1 Sr–Si (3.22 to 3.40 Å), 11.1 Sr–Ir (3.29 Å) and 5.5 Ir–Si (2.52 Å) bonds per nm², for the two new faces together.", "The slab is bare and stoichiometric. A learned potential (PET-OMat) chose its cut and starting positions, from which r²SCAN relaxed it. A reconstruction may have been missed, and no other thickness was tried.", "The values leave out spin–orbit coupling."], "values": {"surface_energy_J_per_m2": 1.04, "work_function_eV": 2.54, "tensile_surface_stress_averaged_over_directions_N_per_m": 0.8, "outer_atoms_move_out_from_slab_middle_A": {"Sr": -0.07}}, "structure": {"cell": {"a": 4.487, "b": 17.264, "c": 4.058}, "sites": [["Sr", "4c", 0, 0.1048, 0.25], ["Ir", "4c", 0, 0.32, 0.25], ["Si", "4c", 0, 0.4592, 0.25], ["Si", "4c", 0, 0.7528, 0.25]], "relaxed_in": "r²SCAN", "starting_structure": "a calculated one from the Alexandria database", "slab": {"atoms": 24, "thickness_A": 13.0, "surface_cell": {"a": 4.06, "b": 8.92, "gamma": 90.0}}}, "ground_state": {"method": "r²SCAN", "program": "dft", "energy_above_hull_meV_per_atom": 29, "magnetic_order": "none"}, "notes_on_the_results": {"notes": ["The remaining notes are on the crystal's structure and ground state.", "Another structure of this formula, one built by analogy with a form of BaIrSi₂, in space group C222_1, lies 26 meV per atom below the crystal."]}, "run_times": {"this_property": ["The learned potential PET-OMat, first guess at the structure, which DFT may not use (8 atoms): 14 s on 4 vCPUs (Intel Xeon).", "The learned potential PET-OMat, screening and relaxations of candidate slabs, 3 runs (at most 112 atoms): from 23 s (1 face) to 4.9 min (13 faces) on 16 vCPUs (AMD EPYC), summing to 6.0 min.", "r²SCAN relaxation in a fixed cell, 4 runs (cell with vacuum): from 15 s (16 atoms, 81 k-points, 5 steps) to 40 s (24 atoms, 45 k-points, 6 steps) on 16 vCPUs (AMD EPYC), summing to 1.9 min.", "r²SCAN single point, 8 runs: from 21 s (8 atoms, 1,470 k-points) to 90 s (32 atoms, 81 k-points, cell with vacuum) on 16 vCPUs (Intel Xeon), summing to 6.0 min.", "Together these used 3.7 vCPU-hours.", "These runs were for 4 cuts of its faces together."]}}